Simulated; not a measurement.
{"formula": "Ba5Hf4S13", "space_group": "I4/mmm", "property": "dielectric response", "method": {"name": "r²SCAN perturbation theory for the field, and r²SCAN+rVV10 finite displacements for the vibrations, at 0 K", "program": "dft", "known_error": "In our tests against measurements, in r²SCAN, electronic permittivities over 5, in transition metals' compounds, were typically 16% too high (12 crystals), and static ones over 40 were from 6 to 130% too high, the largest worst (8, mostly measured at room temperature)."}, "notes": ["In our tests on crystals that have gaps under 1.5 eV and no Pb or Bi, the electronic permittivity was up to 40% off.", "The indices and the reflectance, at normal incidence, hold well below the gap and above the vibrations, and the polarisability is by Clausius and Mossotti's relation. A single permittivity is a mean over directions, and the single index and the reflectance follow from the mean electronic permittivity. The principal indices are listed lowest first, and the birefringence is their spread.", "Tensors have x along a and y in the plane of a and b, and a Born tensor is that of the atom at its site's listed position, with a row for each direction of the field. An element's sites are numbered in the structure's order.", "The listed frequencies are harmonic, at Γ and transverse, with each degenerate set given once. Stability away from Γ wasn't calculated.", "The values leave out spin–orbit coupling."], "caution": "Some of these results are doubtful; see the notes after them.", "values": {"static_permittivity": 48.6, "electronic_permittivity": 7.18, "ionic_permittivity": 41.5, "refractive_index": 2.68, "principal_refractive_indices": [2.625, 2.705, 2.705], "birefringence": 0.08, "reflectance_below_the_gap": 0.208, "electronic_polarisability_Å3_per_formula_unit": 89.9, "static_permittivity_tensor": [[58.5, 0, 0], [0, 58.5, 0], [0, 0, 28.8]], "electronic_permittivity_tensor": [[7.32, 0, 0], [0, 7.32, 0], [0, 0, 6.89]], "born_charges_e": [{"site": "Ba1", "mean": 2.79, "tensor": [[2.92, 0, 0], [0, 2.92, 0], [0, 0, 2.52]]}, {"site": "Ba2", "mean": 2.81, "tensor": [[2.92, 0, 0], [0, 2.92, 0], [0, 0, 2.59]]}, {"site": "Ba3", "mean": 2.86, "tensor": [[2.54, 0, 0], [0, 2.54, 0], [0, 0, 3.49]]}, {"site": "Hf1", "mean": 6.97, "tensor": [[7.29, 0, 0], [0, 7.29, 0], [0, 0, 6.32]]}, {"site": "Hf2", "mean": 7.15, "tensor": [[7.46, 0, 0], [0, 7.46, 0], [0, 0, 6.53]]}, {"site": "S1", "mean": -3.22, "tensor": [[-2.18, 0, 0], [0, -2.18, 0], [0, 0, -5.3]]}, {"site": "S2", "mean": -3.03, "tensor": [[-2.13, 0, 0], [0, -2.13, 0], [0, 0, -4.84]]}, {"site": "S3", "mean": -3.22, "tensor": [[-2.19, 0, 0], [0, -2.19, 0], [0, 0, -5.3]]}, {"site": "S4", "mean": -3.36, "tensor": [[-6.02, 0, 0], [0, -2.21, 0], [0, 0, -1.85]]}, {"site": "S5", "mean": -3.3, "tensor": [[-5.84, 0, 0], [0, -2.2, 0], [0, 0, -1.85]]}], "infrared_active_frequencies_cm-1": [30, 46, 55, 59, 66, 77, 83, 87, 90, 112, 118, 120, 124, 142, 202, 310, 348, 351, 392, 422], "permittivity_that_each_adds": [1.08, 0.03, 1.56, 0.01, 0.73, 0.23, 26.0, 0.03, 0.27, 0.0, 2.86, 2.83, 3.33, 0.0, 0.01, 0.82, 0.51, 1.06, 0.06, 0.0], "other_optical_frequencies_cm-1": [26, 39, 55, 63, 67, 80, 91, 101, 103, 108, 120, 123, 124, 134, 141, 141, 201, 207, 345, 348, 350, 413], "highest_polar_longitudinal_frequency_cm-1": 423}, "structure": {"cell": {"a": 4.965, "c": 45.407}, "sites": [["Ba", "2a", 0, 0, 0], ["Ba", "4e", 0, 0, 0.1072], ["Ba", "4e", 0, 0, 0.211], ["Hf", "4e", 0, 0, 0.3339], ["Hf", "4e", 0, 0, 0.4449], ["S", "2b", 0, 0, 0.5], ["S", "4e", 0, 0, 0.2792], ["S", "4e", 0, 0, 0.3903], ["S", "8g", 0, 0.5, 0.0546], ["S", "8g", 0, 0.5, 0.1632]], "relaxed_in": "r²SCAN+rVV10", "starting_structure": "a calculated one from the Materials Project"}, "ground_state": {"method": "r²SCAN+rVV10", "program": "dft", "energy_above_hull_meV_per_atom": 14, "magnetic_order": "none"}, "notes_on_the_results": {"notes": ["The least direct gap is only 1.27 eV in r²SCAN, whose gaps are usually too narrow, so the electronic permittivity and the figures that follow from it may be too large. In our tests r²SCAN's ε∞ was 7% above measurement in GaAs, but 29% in Cu₂O, whose band edge has d states.", "Of the 41.5 that the ions add to the mean permittivity, 26.0 comes from the vibration at 83 cm⁻¹ (kinetic energy 75% S and 24% Hf) and 3.33 from that at 124 cm⁻¹ (45% S, 39% Hf and 16% Ba). The lowest vibration that adds 0.1 or more is at 30 cm⁻¹ (48% Ba, 40% Hf and 12% S), and adds 1.08. The polar vibrations' mean frequency, weighted by what each adds and taken over inverse squares, is 81 cm⁻¹.", "The lowest optical vibration's kinetic energy is 42% Ba, 42% Hf and 16% S, and the highest one's 98% S.", "The structure's symmetry forbids piezoelectricity.", "The remaining notes are on the crystal's structure and ground state.", "At its size, the gap in r²SCAN+rVV10 is typically 20 to 40% too narrow, by our tests, and can be under half the real one."]}, "run_times": {"this_property": ["r²SCAN+rVV10 finite-difference Γ-point phonons with their ground state, 2 runs (22 atoms): 3.3 min (49 k-points) and 15 min (200 k-points) on 16 vCPUs (AMD EPYC).", "r²SCAN DFPT permittivity and Born charges with their ground state (22 atoms, 49 k-points, 121-point k-mesh for the density and further k-points of its own for the field's response): 3.0 min on 16 vCPUs (AMD EPYC).", "Together these used 5.7 vCPU-hours."]}}